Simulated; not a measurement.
{"subject": "Diffusion of one W adatom on Pt(111)", "series": ["Adatoms on Pt(111), in which the adatom changes", "W adatoms on metals' close-packed faces, in which the substrate's metal changes"], "substrate": "The cell has Pt₆₄ and one adatom, in 11.10 × 11.10 Å at 60°, and is 22.3 Å high. It was cut from the fcc crystal (a = 3.926 Å in r²SCAN+rVV10), with close-packed rows along x, and its lowest 32 atoms are held. The clean slab was relaxed in each semilocal method, also from one random shake, which found nothing lower by over 0.02 eV. No other reconstruction was tried, whatever the real face does.", "method": {"r²SCAN+rVV10": "Plane-wave PAW in the DFT code, with a cutoff of 570 eV (the middle of a smooth one), 3 × 3 k-points centred on Γ, Gaussian smearing of 0.15 eV extrapolated to zero, and a dipole correction. Spin is collinear, with a free moment. Each site and saddle is converged to 0.03 eV/Å on DFT's own forces, and each saddle's DFT curvature along its path is negative or nearly zero, unless a doubt says otherwise. Forces had an SCF tolerance of 1e-6 eV an atom, which is looser than the default. Each energy had the default, and the program's search for lower electronic states.", "PBEsol": "Converged in the same way at its own lattice constant (-0.2%), with a cutoff of 420 eV. Its points began at r²SCAN+rVV10's, and it had no search of its own for other sites or paths.", "RPBE": "Converged in the same way at its own lattice constant (+1.7%), with a cutoff of 420 eV. Its points began at r²SCAN+rVV10's, and it had no search of its own for other sites or paths.", "search": "The learned potential PET-MAD-S v1.6.0 and then PET-OMAD-S v1.0.0, corrected to this case's 26 r²SCAN+rVV10 points, proposed the structures. From 6 unlike places it found 2 sites and traced 2 paths between sites, and 4 exchanges with one surface atom, of which DFT followed the lowest if it came within about 0.6 eV of the hops. Every energy here is DFT's, but which sites a saddle joins, and the stability of each point in other directions, rest on that corrected potential.", "left_out": "The energies have no zero-point or thermal part, and no spin–orbit coupling. The cell is neutral, and the surface has no defects but those named."}, "known_errors": ["Against 87 measured barriers on flat faces, mostly of metals, r²SCAN+rVV10's median error is 26% (0.08 eV), more often too high than too low, which misses our mark of 20%. Between cases that share an adatom or a substrate and differ by over 0.1 eV, it has the right order in 169 of 186 pairs, with a mean error of 47% of the mean difference. The measurements have errors too, and those of different laboratories sometimes differ severalfold. On the 67 that all three have, the median errors are 25% in r²SCAN+rVV10, 26% in PBEsol and 19% in RPBE.", "Against 26 measured adsorption energies of metal atoms, nearly all on metals, r²SCAN+rVV10's median error is 26% (0.53 eV; always guessing the measured median gives 15%), and it binds too strongly in 21. That misses our mark of 10%.", "A harder search from other starts, begun on another potential, was made for 24 random cases of this sort. It changed none of 31 barriers by over 0.03 eV, and 2 more had a value in only one of the searches. Rearranged structures are only met by chance, and it met one over 0.1 eV below the usual search's lowest in 1 of those cases. In one its lowest site was 1.6 eV (20%) higher.", "In 15 random cases on flat metals, two more layers with a finer k-mesh and more vacuum changed barriers by a mean of 0.01 eV (2% of their mean size) and at most 0.03 eV, and adsorption energies by a mean of 0.04 eV (1% or less of their mean size) and at most 0.14 eV. In 1 case the larger cell gave no barrier. In one more the two cells' lowest sites were unlike structures, 2.8 eV apart.", "In 11 random cases on flat metals, a wider cell changed barriers by a mean of 0.01 eV (3% of their mean size) and at most 0.07 eV, and adsorption energies by a mean of 0.04 eV (1% of their mean size) and at most 0.11 eV. In one more the two cells' lowest sites were unlike structures, 1.1 eV apart."], "meanings": "An adsorption energy is from the clean slab and the free atom, and is negative where the atom binds. A barrier for hopping is the highest saddle on the lowest route that was found from the adatom's lowest site to a copy of it, less that site's energy. A structure counts as rearranged, and not as a site, if an atom of the slab has left its place, or if the adatom lies over 2 Å below where it would touch the slab from above (by covalent radii). In an exchange the adatom takes a surface atom's place, and that atom becomes the adatom. Its barrier also counts from the lowest site.", "doubts": ["Some of these results are doubtful; see the notes after them."], "energies_eV": {"barrier for hopping, in the easiest direction": {"r²SCAN+rVV10": 0.42, "PBEsol": 0.42, "RPBE": 0.381}, "barrier for exchange with a surface atom": {"r²SCAN+rVV10": 0.967, "PBEsol": 1.258, "RPBE": 0.863}, "adsorption energy": {"r²SCAN+rVV10": -6.372, "PBEsol": -7.061, "RPBE": -5.894}, "energy after an exchange, from the adatom's lowest site": {"r²SCAN+rVV10": -2.166}}, "agreement_between_methods": ["The barrier for hopping spans 0.039 eV among these 3 methods, or 10% of their mean size.", "The adsorption energy spans 1.167 eV among these 3 methods, or 18% of their mean size.", "Of the easiest hop and exchange, the easiest hop is lower in r²SCAN+rVV10, PBEsol and RPBE.", "They agree on the sign of each energy that more than one of them gives."], "rates_per_second": {"about": "At 25, 100, 250 and 400 °C, for crossing one copy of that saddle from the site that its barrier counts from, by transition-state theory with no tunnelling or recrossing. Every method takes r²SCAN+rVV10's prefactors, which treat the adatom alone, on a held slab, as a quantum harmonic oscillator. The prefactors haven't been checked against measurements, and an error of 0.1 eV in a barrier changes a rate 49-fold at 25 °C and 5.6-fold at 400 °C.", "hopping, in the easiest direction": {"prefactor": "4.6e12, 4.6e12, 4.5e12, 4.5e12 (from vibrations of 4.5, 4.5 and 5.6 THz at the site, and 4.8 and 5.3 THz across the saddle)", "r²SCAN+rVV10": "3.7e5, 9.7e6, 4.1e8, 3.2e9", "PBEsol": "3.7e5, 9.7e6, 4.1e8, 3.2e9", "RPBE": "1.7e6, 3.3e7, 9.7e8, 6.3e9", "fastest_over_slowest": "4.6, 3.4, 2.4, 2"}, "exchange with a surface atom": {"prefactor": "4.6e12, 4.6e12, 4.5e12, 4.5e12 (assumed to be that for hopping in the easiest direction, so these rates may be tenfold off or more)", "r²SCAN+rVV10": "2.1e-4, 4.0e-1, 2.2e3, 2.6e5", "PBEsol": "2.5e-9, 4.7e-5, 3.4e0, 1.7e3", "RPBE": "1.2e-2, 1.0e1, 2.2e4, 1.6e6", "fastest_over_slowest": "4.8e6, 2.2e5, 6.4e3, 9.1e2"}}, "routes_in_r²SCAN+rVV10": {"barrier for hopping, in the easiest direction": "Routes of this height span the whole plane. On the corrected potential one of them has 2 moves, of 1.6 and 1.6 Å, and advances by (1.4, -2.4) Å.", "barrier for exchange with a surface atom": "On the corrected potential the Pt atom that is pushed out ends 2.6 Å from where the adatom was."}, "sites_and_saddles_in_r²SCAN+rVV10": {"lowest site": {"place": "an fcc hollow (above no atom of the second layer)", "nearest_neighbours_A": "3 Pt at 2.32", "height_over_the_clean_slab's_outermost_atom_A": 1.55, "most_displaced_atom_of_the_slab": "Pt, by 0.29 Å", "adatom's_Bader_charge_e": 1.11, "adatom's_Hirshfeld_moment_muB": 0.0, "change_in_the_work_function_eV": -0.93, "atoms_around_the_adatom_A": "W 0.00 0.00 0.00; Pt 1.60 -0.92 -1.39; Pt -1.60 -0.92 -1.39; Pt 0.00 1.85 -1.39; Pt 0.00 -3.22 -1.53; Pt 2.79 1.61 -1.53; Pt -2.79 1.61 -1.53; Pt 1.36 0.79 -3.74; Pt -1.37 0.79 -3.74; Pt 0.00 -1.58 -3.74"}, "saddle of the hop": {"energy_over_the_lowest_site_eV": 0.42, "place": "a bridge", "nearest_neighbours_A": "2 Pt at 2.31, 1 Pt at 2.58, 1 Pt at 2.60", "height_over_the_clean_slab's_outermost_atom_A": 1.55, "most_displaced_atom_of_the_slab": "Pt, by 0.36 Å", "adatom's_Bader_charge_e": 1.11, "adatom's_Hirshfeld_moment_muB": -0.56, "cell's_moment_muB": 0.48, "change_in_the_work_function_eV": -0.75, "adatom's_rough_share_of_the_motion_along_the_path": 0.76, "atoms_around_the_adatom_A": "W 0.00 0.00 0.00; Pt 1.70 -0.02 -1.56; Pt -1.70 -0.02 -1.56; Pt 0.00 2.26 -1.25; Pt 0.00 -2.28 -1.26; Pt 0.00 -0.83 -3.73; Pt 2.84 2.43 -1.55; Pt -2.84 2.43 -1.55; Pt 2.84 -2.48 -1.56; Pt -2.84 -2.48 -1.56"}, "saddle of the exchange": {"energy_over_the_lowest_site_eV": 0.967, "nearest_neighbours_A": "1 Pt at 2.31, 2 Pt at 2.34", "height_over_the_clean_slab's_outermost_atom_A": 1.22, "most_displaced_atom_of_the_slab": "Pt, by 1.93 Å, with its neighbours 1 W at 2.31 Å", "adatom's_Bader_charge_e": 1.24, "adatom's_Hirshfeld_moment_muB": -1.02, "cell's_moment_muB": 0.42, "change_in_the_work_function_eV": -0.4, "adatom's_rough_share_of_the_motion_along_the_path": 0.57, "atoms_around_the_adatom_A": "W 0.00 0.00 0.00; Pt -1.99 -1.14 0.34; Pt 0.29 2.00 -1.19; Pt 1.87 -0.76 -1.19; Pt -2.46 1.79 -1.17; Pt 0.33 -3.03 -1.17; Pt -1.02 0.97 -3.40; Pt 0.33 -1.38 -3.40; Pt 3.11 1.79 -1.23; Pt 1.72 0.99 -3.44; Pt -2.44 -3.09 -1.25; Pt -3.91 -0.57 -1.25"}, "end of the exchange": {"energy_over_the_lowest_site_eV": -2.166, "nearest_neighbours_A": "1 Pt at 2.39, 2 Pt at 2.62, 2 Pt at 2.65, 1 Pt at 2.67, 2 Pt at 2.73", "height_over_the_clean_slab's_outermost_atom_A": -0.1, "most_displaced_atom_of_the_slab": "Pt, by 2.31 Å, with its neighbours 1 W at 2.39 Å", "place": "in the place of the atom that it pushed out", "adatom's_Bader_charge_e": 1.55, "adatom's_Hirshfeld_moment_muB": 0.0, "change_in_the_work_function_eV": -0.51, "atoms_around_the_adatom_A": "W 0.00 0.00 0.00; Pt -1.18 0.68 1.97; Pt 1.26 -2.29 0.15; Pt 2.62 0.06 0.15; Pt -0.04 1.59 -2.12; Pt -1.40 -0.76 -2.11; Pt 1.35 -0.78 -2.17; Pt 1.27 2.42 0.13; Pt -1.46 -2.30 0.13; Pt -1.48 2.53 0.14; Pt -2.93 0.01 0.14; Pt -0.05 -3.19 -2.17; Pt 2.74 1.63 -2.17; Pt -2.83 1.63 -2.16"}, "other site 1": {"energy_over_the_lowest_site_eV": 0.183, "place": "an hcp hollow (above an atom of the second layer)", "nearest_neighbours_A": "3 Pt at 2.32", "height_over_the_clean_slab's_outermost_atom_A": 1.51, "most_displaced_atom_of_the_slab": "Pt, by 0.27 Å", "adatom's_Bader_charge_e": 1.11, "adatom's_Hirshfeld_moment_muB": -0.5, "cell's_moment_muB": 0.91, "change_in_the_work_function_eV": -0.78, "atoms_around_the_adatom_A": "W 0.00 0.00 0.00; Pt -1.60 0.92 -1.40; Pt 1.60 0.92 -1.40; Pt 0.00 -1.85 -1.40; Pt 0.00 3.23 -1.50; Pt 2.80 -1.62 -1.50; Pt -2.80 -1.62 -1.50; Pt 0.00 0.00 -3.65"}}, "clean_surface": {"work_function_eV": {"r²SCAN+rVV10": 5.83, "PBEsol": 5.81, "RPBE": 5.55}, "top_layer's_d_band_centre_from_the_Fermi_level_eV": {"r²SCAN+rVV10": {"Pt": -2.36}}}, "free_atom": {"moment_muB": {"r²SCAN+rVV10": 6.0, "PBEsol": 6.0, "RPBE": 6.0}, "note": "Each is that method's lowest state, while the real atom has 4 unpaired electrons (by ASE's table)."}, "notes_on_the_results": {"doubts": ["For the clean slab, the program warned in r²SCAN+rVV10 that it couldn't rule out a lower magnetic state.", "For the lowest site, saddle of the hop, saddle of the exchange, end of the exchange and other site 1, the program warned in r²SCAN+rVV10 that it couldn't confirm the electronic state as the lowest."]}, "run_times": ["r²SCAN+rVV10 relaxation of a bulk metal in the DFT code (1 atoms): 10 s on 8 vCPUs (AMD EPYC).", "r²SCAN+rVV10 relaxation of a clean slab (64 atoms): 1,161 s on 16 vCPUs (AMD EPYC).", "search for sites and paths on the learned potential PET-MAD-S v1.6.0 (65 atoms): 182 s on 8 vCPUs (AMD EPYC).", "r²SCAN+rVV10 single points that steer the search in the DFT code, 5 runs (65 atoms): 176 to 790 s each on 16 vCPUs (AMD EPYC, AMD EPYC 9755, Intel Xeon).", "search for sites and paths on the learned potential PET-OMAD-S v1.0.0, corrected to the DFT points so far, 4 runs (65 atoms): 160 to 313 s each on 8 vCPUs (AMD EPYC).", "r²SCAN+rVV10 points that settle a minimum, and its search for lower states, in the DFT code, 3 runs (65 atoms): 1,929 to 4,621 s each on 16 vCPUs (Intel Xeon).", "r²SCAN+rVV10 points that settle a saddle, and its search for lower states, in the DFT code, 3 runs (65 atoms): 2,513 to 6,521 s each on 16 vCPUs (Intel Xeon).", "r²SCAN+rVV10 single point of a clean slab, with the search for lower states, in the DFT code (64 atoms): 1,027 s on 16 vCPUs (AMD EPYC).", "r²SCAN+rVV10 states of a free atom in the DFT code (1 atoms): 43 s on 8 vCPUs (AMD EPYC).", "r²SCAN+rVV10 single points for the adatom's vibrations in the DFT code, 2 runs (65 atoms): 442 to 2,567 s each on 16 vCPUs (AMD EPYC, Intel Xeon).", "PBEsol relaxation of a bulk metal in the DFT code (1 atoms): 7 s on 8 vCPUs (AMD EPYC).", "PBEsol relaxation of a clean slab, 2 runs (64 atoms): 21 to 217 s each on 16 vCPUs (AMD EPYC).", "PBEsol single point of a clean slab, with the search for lower states, in the DFT code (64 atoms): 193 s on 16 vCPUs (AMD EPYC).", "PBEsol states of a free atom in the DFT code (1 atoms): 13 s on 8 vCPUs (AMD EPYC).", "PBEsol points that settle a minimum, and its search for lower states, in the DFT code, 2 runs (65 atoms): 371 to 372 s each on 16 vCPUs (Intel Xeon, Intel Xeon 6975P-C).", "PBEsol points that settle a saddle, and its search for lower states, in the DFT code, 2 runs (65 atoms): 347 to 369 s each on 16 vCPUs (AMD EPYC, Intel Xeon).", "RPBE relaxation of a bulk metal in the DFT code (1 atoms): 8 s on 8 vCPUs (AMD EPYC).", "RPBE relaxation of a clean slab, 2 runs (64 atoms): 15 to 217 s each on 16 vCPUs (AMD EPYC).", "RPBE single point of a clean slab, with the search for lower states, in the DFT code (64 atoms): 237 s on 16 vCPUs (AMD EPYC).", "RPBE states of a free atom in the DFT code (1 atoms): 13 s on 8 vCPUs (AMD EPYC).", "RPBE points that settle a minimum, and its search for lower states, in the DFT code, 2 runs (65 atoms): 566 to 568 s each on 16 vCPUs (AMD EPYC 9755).", "RPBE points that settle a saddle, and its search for lower states, in the DFT code, 2 runs (65 atoms): 499 to 546 s each on 16 vCPUs (AMD EPYC, AMD EPYC 9755)."]}